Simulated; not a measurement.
{"material": "Ag on 4H-SiC(0001)", "family": "contacts to silicon carbide", "design": {"semiconductor": "4H-SiC", "face": "(0001)", "contact": "Ag"}, "name": "Ag on 4H-SiC(0001)", "semiconductor": "4H-SiC", "semiconductor_face": "(0001)", "contact": "Ag", "contact_structure": "fcc", "contact_space_group": "Fm-3m", "spin": "none, so any magnetic order is left out", "terminating_element": null, "segregated_element": null, "method": "Periodic cells of alternating semiconductor and contact, each with two interfaces and its own orientation of the contact, which takes the strain. The learned potential PET-MAD chose each cell's endings and arrangement. Our DFT code then relaxed all but the semiconductor's middle in r²SCAN (PAW, 480 eV). A barrier joins r²SCAN's Fermi level to the bulk's HSE06 band edges through the electrostatic potential in that middle, with spin–orbit coupling in the valence edge. It is the named face's, and the interface energy is the mean of that face's and the opposite one's. The interface energy is against the bulk semiconductor and the strained contact, whose strain energy is the learned potential's, at the chemical potentials given, and against the pure element for any added atoms. A relaxation has settled once its forces are under 0.12 eV/Å and the next step promises under 0.03 eV, or once they are under 0.35 eV/Å and two steps have gained under 0.03 eV.", "check_against_measurements": {"summary": "This method failed its comparison with measurements on such contacts. Against 8 published barriers of cleanly laid or reacted contacts on bare 6H-SiC, it was 0.39 eV off (root mean square), and 0.18 eV too high on average. Seven more, on oxygen-covered 3C-SiC, were 0.71 eV too low. Over all 15, the difference between two contacts was 0.51 eV off, which is worse than the 0.41 eV of predicting none, and had the right sign in only 12 of 23 pairs that differ by 0.2 eV or more. Most compounds, and interface energies, are unchecked. The calculated gaps are 0.11 to 0.14 eV under the measured ones in Hara's thesis (Kyoto University). So these values are this method's, and aren't known to be a real contact's.", "properties": {}}, "notes": ["on this polar face the barrier is rough, as the potential's slope in the semiconductor's middle is followed in a straight line to the face", "every interface is clean and at 0 K; the search lets the outer 3 to 4 Å of each crystal mix, which for a reactive metal can take up most or all of the contact, as that may be only 11 Å thick", "the search is short and can miss the lowest arrangement, and the barriers have no image lowering or band bending", "the k-mesh is shifted to leave out the zone's centre, so states at a band's very edge aren't sampled; a negative barrier means that the Fermi level lies in the band, and its size is rough", "VASP supplied the band edges' small steps from the k-mesh to the true extrema, and the spin–orbit shift", "the search could add or remove outer atoms, so the element that meets the contact needn't be the one that usually ends this face"], "electron_barrier_eV": 1.76, "hole_barrier_eV": 1.38, "hse06_band_gap_eV": 3.14, "interface_energy_J_per_m2": 2.15, "values_are": "means over the cells", "cells_without_a_result": 0, "barrier_standard_error_eV": 0.19, "barrier_standard_error_is": "from the 0.27 eV by which such a contact's cells usually scatter", "chemical_potentials_against_the_elements_eV": {"Si": -0.36, "C": -0.36, "Ag": 0.0}, "cells": [{"contact_face": "(111)", "contact_strains_percent": [5.9, 5.9], "area_angstrom2": 24.6, "formula": "C27Ag18Si30", "electron_barrier_eV": 1.88, "hole_barrier_eV": 1.26, "interface_energy_J_per_m2": 2.14, "rough_electron_barrier_at_the_opposite_face_eV": 0.99, "k_mesh": [6, 6, 1], "largest_force_eV_per_angstrom": 0.032, "relaxation_settled": true, "thickest_mixed_layer_angstrom": 0.0, "contact_atoms": 18, "contact_atoms_over_3.6_angstrom_from_the_semiconductors": 12, "structure_from_the_learned_potential": {"lattice_angstrom": [[0.0, 5.327, 0.0], [-4.614, -2.664, 0.0], [1.522, 2.649, 38.442]], "species": ["Ag", "Ag", "Ag", "Ag", "Ag", "Ag", "Si", "Si", "Si", "C", "C", "C", "Si", "Si", "Si", "C", "C", "C", "Si", "Si", "Si", "C", "C", "C", "Si", "Si", "Si", "C", "C", "C", "Si", "Si", "Si", "C", "C", "C", "Si", "Si", "Si", "C", "C", "C", "Si", "Si", "Si", "C", "C", "C", "Si", "Si", "Si", "C", "C", "C", "Si", "Si", "Si", "C", "C", "C", "Si", "Si", "Si", "Ag", "Ag", "Ag", "Ag", "Ag", "Ag", "Ag", "Ag", "Ag", "Ag", "Ag", "Ag"], "cartesian_positions_angstrom": [[-4.616, -2.613, -16.381], [-3.124, -0.034, -16.38], [-1.492, 2.629, -16.382], [-2.822, 3.402, -14.066], [-4.614, 1.175, -14.067], [-1.793, 0.739, -14.064], [-3.407, -0.196, -12.238], [-4.615, -2.289, -12.239], [-1.208, 2.468, -12.237], [-4.616, -2.661, -10.384], [-3.083, -0.005, -10.384], [-1.536, 2.659, -10.385], [-3.078, 1.774, -9.782], [-1.54, 4.438, -9.781], [-4.616, -0.89, -9.718], [-3.077, 1.774, -7.892], [-1.539, 4.437, -7.891], [-4.615, -0.89, -7.853], [-3.072, 3.547, -7.239], [-1.543, 0.883, -7.238], [-4.614, 0.89, -7.238], [-1.541, 0.886, -5.351], [-3.073, -1.777, -5.351], [-4.614, 0.89, -5.351], [-4.614, -0.889, -4.724], [-1.538, 4.439, -4.72], [-3.076, 1.776, -4.72], [-4.614, -0.888, -2.836], [-1.538, 4.44, -2.836], [-3.076, 1.776, -2.836], [-3.076, 0.0, -2.205], [0.0, 0.0, -2.205], [-1.538, 2.664, -2.205], [-3.076, 0.0, -0.312], [0.0, 0.0, -0.312], [-1.538, 2.664, -0.312], [-4.614, -0.888, 0.312], [-1.538, 4.44, 0.312], [-3.076, 1.776, 0.312], [-4.614, -0.888, 2.199], [-1.538, 4.44, 2.199], [-3.076, 1.776, 2.199], [-1.538, 0.888, 2.83], [-3.076, -1.776, 2.83], [-4.614, 0.888, 2.83], [-1.537, 0.889, 4.726], [-3.075, -1.775, 4.726], [-4.612, 0.889, 4.726], [-4.613, -0.887, 5.35], [-1.537, 4.44, 5.35], [-3.075, 1.776, 5.35], [-1.538, 4.442, 7.24], [-4.613, -0.886, 7.239], [-3.075, 1.778, 7.24], [-1.537, 2.666, 7.873], [-3.076, 0.002, 7.873], [-4.613, 2.666, 7.873], [-1.539, 2.667, 9.77], [-4.615, 2.667, 9.77], [-3.077, 0.004, 9.77], [-1.539, 4.444, 10.42], [-3.077, 1.78, 10.42], [-4.614, -0.883, 10.42], [-1.556, 4.429, 12.944], [-3.093, 1.765, 12.943], [-0.018, 1.766, 12.944], [-0.015, 5.31, 15.234], [-3.092, -0.014, 15.234], [-1.556, 2.646, 15.234], [-0.023, 3.53, 17.512], [-1.549, 0.866, 17.512], [-3.092, 3.54, 17.512], [-1.555, 4.42, 19.803], [-3.092, 1.757, 19.773], [-0.017, 1.756, 19.803]]}, "structure_relaxed_in_r2scan": {"lattice_angstrom": [[0.0, 5.327, 0.0], [-4.614, -2.664, 0.0], [1.517, 2.651, 38.31]], "species": ["Ag", "Ag", "Ag", "Ag", "Ag", "Ag", "Si", "Si", "Si", "C", "C", "C", "Si", "Si", "Si", "C", "C", "C", "Si", "Si", "Si", "C", "C", "C", "Si", "Si", "Si", "C", "C", "C", "Si", "Si", "Si", "C", "C", "C", "Si", "Si", "Si", "C", "C", "C", "Si", "Si", "Si", "C", "C", "C", "Si", "Si", "Si", "C", "C", "C", "Si", "Si", "Si", "C", "C", "C", "Si", "Si", "Si", "Ag", "Ag", "Ag", "Ag", "Ag", "Ag", "Ag", "Ag", "Ag", "Ag", "Ag", "Ag"], "cartesian_positions_angstrom": [[-4.609, -2.61, -16.364], [-3.123, -0.037, -16.364], [-1.473, 2.622, -16.367], [-2.841, 3.414, -14.085], [-4.616, 1.169, -14.071], [-1.784, 0.746, -14.07], [-3.411, -0.199, -12.243], [-4.611, -2.277, -12.242], [-1.218, 2.477, -12.247], [-4.617, -2.658, -10.387], [-3.085, -0.004, -10.388], [-1.535, 2.659, -10.389], [-3.078, 1.775, -9.786], [-1.541, 4.438, -9.786], [-4.616, -0.889, -9.721], [-3.076, 1.775, -7.889], [-1.538, 4.438, -7.889], [-4.614, -0.889, -7.854], [-3.072, 3.548, -7.242], [-1.543, 0.884, -7.241], [-4.614, 0.892, -7.242], [-1.541, 0.886, -5.35], [-3.074, -1.778, -5.35], [-4.614, 0.89, -5.35], [-4.614, -0.888, -4.724], [-1.539, 4.439, -4.72], [-3.076, 1.775, -4.72], [-4.614, -0.888, -2.836], [-1.538, 4.44, -2.836], [-3.076, 1.776, -2.836], [-3.076, 0.0, -2.205], [0.0, 0.0, -2.205], [-1.538, 2.664, -2.205], [-3.076, 0.0, -0.312], [0.0, 0.0, -0.312], [-1.538, 2.664, -0.312], [-4.614, -0.888, 0.312], [-1.538, 4.44, 0.312], [-3.076, 1.776, 0.312], [-4.614, -0.888, 2.199], [-1.538, 4.44, 2.199], [-3.076, 1.776, 2.199], [-1.538, 0.888, 2.83], [-3.076, -1.776, 2.83], [-4.614, 0.888, 2.83], [-1.537, 0.888, 4.723], [-3.075, -1.776, 4.723], [-4.613, 0.888, 4.723], [-4.613, -0.887, 5.356], [-1.537, 4.44, 5.356], [-3.075, 1.776, 5.356], [-1.539, 4.44, 7.244], [-4.614, -0.887, 7.244], [-3.076, 1.776, 7.244], [-1.539, 2.664, 7.882], [-3.076, 0.001, 7.882], [-4.614, 2.665, 7.88], [-1.539, 2.665, 9.784], [-4.615, 2.665, 9.78], [-3.076, 0.002, 9.784], [-1.537, 4.441, 10.422], [-3.078, 1.778, 10.428], [-4.614, -0.887, 10.422], [-1.55, 4.424, 12.924], [-3.098, 1.764, 12.928], [-0.013, 1.757, 12.924], [-0.012, 5.308, 15.217], [-3.094, -0.019, 15.214], [-1.553, 2.649, 15.214], [-0.017, 3.528, 17.457], [-1.547, 0.866, 17.453], [-3.087, 3.537, 17.457], [-1.551, 4.42, 19.716], [-3.091, 1.757, 19.679], [-0.014, 1.754, 19.716]]}}, {"contact_face": "(111)", "contact_strains_percent": [5.9, 5.9], "area_angstrom2": 57.4, "formula": "C56Ag42Si62", "electron_barrier_eV": 1.64, "hole_barrier_eV": 1.5, "interface_energy_J_per_m2": 2.15, "rough_electron_barrier_at_the_opposite_face_eV": 1.55, "k_mesh": [4, 4, 1], "largest_force_eV_per_angstrom": 0.04, "relaxation_settled": true, "thickest_mixed_layer_angstrom": 0.0, "contact_atoms": 42, "contact_atoms_over_3.6_angstrom_from_the_semiconductors": 28, "structure_from_the_learned_potential": {"lattice_angstrom": [[-1.538, 7.991, 0.0], [-6.152, -5.327, 0.0], [1.766, 1.491, 35.773]], "species": ["Ag", "Ag", "Ag", "Ag", "Ag", "Ag", "Ag", "Ag", "Ag", "Ag", "Ag", "Ag", "Ag", "Ag", "Si", "Si", "Si", "Si", "Si", "Si", "C", "C", "C", "C", "C", "C", "C", "Si", "Si", "Si", "Si", "Si", "Si", "Si", "C", "C", "C", "C", "C", "C", "C", "Si", "Si", "Si", "Si", "Si", "Si", "Si", "C", "C", "C", "C", "C", "C", "C", "Si", "Si", "Si", "Si", "Si", "Si", "Si", "C", "C", "C", "C", "C", "C", "C", "Si", "Si", "Si", "Si", "Si", "Si", "Si", "C", "C", "C", "C", "C", "C", "C", "Si", "Si", "Si", "Si", "Si", "Si", "Si", "C", "C", "C", "C", "C", "C", "C", "Si", "Si", "Si", "Si", "Si", "Si", "Si", "C", "C", "C", "C", "C", "C", "C", "Si", "Si", "Si", "Si", "Si", "Si", "Si", "C", "C", "C", "C", "C", "C", "C", "Si", "Si", "Si", "Si", "Si", "Si", "Si", "Ag", "Ag", "Ag", "Ag", "Ag", "Ag", "Ag", "Ag", "Ag", "Ag", "Ag", "Ag", "Ag", "Ag", "Ag", "Ag", "Ag", "Ag", "Ag", "Ag", "Ag", "Ag", "Ag", "Ag", "Ag", "Ag", "Ag", "Ag"], "cartesian_positions_angstrom": [[-5.674, 3.071, -13.91], [-2.898, 4.211, -13.904], [-3.75, -1.945, -13.913], [-0.984, -0.739, -13.881], [-6.565, -3.14, -13.888], [-3.234, 1.214, -13.887], [-6.156, 0.006, -13.582], [-7.189, 2.884, -11.58], [-1.983, 2.983, -11.579], [-3.14, -0.549, -11.58], [-4.568, 1.949, -11.551], [-2.477, 5.724, -11.549], [-5.262, -2.35, -11.553], [-4.612, 4.448, -10.134], [-2.842, 1.467, -9.726], [-0.378, 1.721, -9.725], [-1.394, -0.537, -9.726], [-1.207, 4.584, -9.719], [-6.184, 1.408, -9.719], [-4.915, -0.682, -9.716], [-1.514, -0.879, -7.868], [-3.081, 1.746, -7.869], [-6.174, -3.536, -7.866], [-1.537, 4.435, -7.866], [-6.156, 1.775, -7.867], [-4.613, -0.887, -7.865], [-4.615, 4.437, -7.874], [-3.11, 3.558, -7.3], [-3.067, -1.811, -7.3], [-6.128, 3.574, -7.3], [-4.617, 0.885, -7.227], [-1.537, 6.212, -7.227], [-6.152, -1.775, -7.226], [-1.539, 0.886, -7.191], [-1.537, 0.887, -5.322], [-3.071, 3.544, -5.372], [-6.148, -1.776, -5.341], [-1.54, 6.212, -5.342], [-3.072, -1.769, -5.372], [-4.615, 0.89, -5.342], [-6.16, 3.55, -5.372], [-6.143, -3.555, -4.718], [-1.544, 4.432, -4.724], [-4.605, -0.89, -4.724], [-6.155, 1.783, -4.724], [-1.545, -0.895, -4.718], [-3.077, 1.783, -4.719], [-4.614, 4.438, -4.748], [-6.152, -3.552, -2.836], [-1.538, 4.44, -2.836], [-4.614, -0.888, -2.836], [-6.152, 1.776, -2.836], [-1.538, -0.888, -2.836], [-3.076, 1.776, -2.836], [-4.614, 4.44, -2.836], [-4.614, -2.664, -2.205], [-6.152, 0.0, -2.205], [-3.076, 0.0, -2.205], [-4.614, 2.664, -2.205], [0.0, 0.0, -2.205], [-1.538, 2.664, -2.205], [-3.076, 5.327, -2.205], [-4.614, -2.664, -0.312], [-6.152, 0.0, -0.312], [-3.076, 0.0, -0.312], [-4.614, 2.664, -0.312], [0.0, 0.0, -0.312], [-1.538, 2.664, -0.312], [-3.076, 5.327, -0.312], [-6.152, -3.552, 0.312], [-1.538, 4.44, 0.312], [-4.614, -0.888, 0.312], [-6.152, 1.776, 0.312], [-1.538, -0.888, 0.312], [-3.076, 1.776, 0.312], [-4.614, 4.44, 0.312], [-6.152, -3.552, 2.199], [-1.538, 4.44, 2.199], [-4.614, -0.888, 2.199], [-6.152, 1.776, 2.199], [-1.538, -0.888, 2.199], [-3.076, 1.776, 2.199], [-4.614, 4.44, 2.199], [-1.538, 0.888, 2.83], [-3.076, 3.552, 2.83], [-6.152, -1.776, 2.83], [-1.538, 6.215, 2.83], [-3.076, -1.776, 2.83], [-4.614, 0.888, 2.83], [-6.152, 3.552, 2.83], [-1.538, 0.889, 4.727], [-3.074, 3.553, 4.727], [-6.151, -1.776, 4.727], [-1.536, 6.218, 4.728], [-3.076, -1.774, 4.73], [-4.616, 0.89, 4.728], [-6.15, 3.552, 4.728], [-6.151, -3.553, 5.348], [-1.536, 4.442, 5.347], [-4.615, -0.886, 5.349], [-6.152, 1.778, 5.356], [-1.536, -0.886, 5.349], [-3.078, 1.777, 5.347], [-4.612, 4.44, 5.349], [-6.149, -3.552, 7.239], [-3.08, 1.778, 7.239], [-1.533, 4.444, 7.238], [-4.616, -0.884, 7.243], [-4.613, 4.439, 7.243], [-1.536, -0.885, 7.243], [-6.151, 1.779, 7.258], [-1.538, 2.665, 7.856], [-3.075, 0.002, 7.866], [-3.075, 5.329, 7.864], [-4.612, -2.661, 7.866], [-6.151, 0.002, 7.882], [-7.691, 2.666, 7.881], [-4.612, 2.667, 7.882], [-1.538, 2.667, 9.737], [-3.073, -0.0, 9.759], [-3.081, 5.328, 9.757], [-4.614, -2.657, 9.76], [-0.003, 0.009, 9.798], [-6.158, -0.001, 9.8], [-4.609, 2.664, 9.8], [-3.056, 1.773, 10.407], [-6.157, -3.528, 10.409], [-1.554, 4.429, 10.407], [-4.618, 4.461, 10.428], [-1.552, -0.899, 10.428], [-4.596, -0.89, 10.429], [-6.154, 1.779, 10.467], [-3.066, -1.796, 12.722], [-5.144, 3.214, 12.762], [-5.38, 0.141, 12.764], [-1.761, 7.242, 12.762], [-2.627, 1.332, 12.854], [-2.142, 4.267, 12.851], [-5.989, -2.954, 12.859], [-1.984, -0.394, 15.051], [-3.956, 4.541, 15.052], [-4.809, -1.546, 15.067], [-4.406, 1.552, 15.1], [-7.181, 0.358, 15.088], [-6.852, 3.363, 15.104], [-1.534, 2.664, 15.175], [-0.919, 0.978, 17.382], [-4.172, -3.223, 17.345], [-6.533, -1.26, 17.384], [-2.849, 5.932, 17.308], [-3.724, -0.136, 17.359], [-6.142, 1.748, 17.396], [-3.319, 2.913, 17.396], [-5.928, -2.952, 19.6], [-3.066, -1.826, 19.589], [-5.431, 0.127, 19.703], [-1.782, 7.324, 19.608], [-2.682, 1.274, 19.696], [-5.062, 3.105, 19.702], [-2.17, 4.308, 19.602]]}, "structure_relaxed_in_r2scan": {"lattice_angstrom": [[-1.538, 7.991, 0.0], [-6.152, -5.327, 0.0], [1.752, 1.478, 35.576]], "species": ["Ag", "Ag", "Ag", "Ag", "Ag", "Ag", "Ag", "Ag", "Ag", "Ag", "Ag", "Ag", "Ag", "Ag", "Si", "Si", "Si", "Si", "Si", "Si", "C", "C", "C", "C", "C", "C", "C", "Si", "Si", "Si", "Si", "Si", "Si", "Si", "C", "C", "C", "C", "C", "C", "C", "Si", "Si", "Si", "Si", "Si", "Si", "Si", "C", "C", "C", "C", "C", "C", "C", "Si", "Si", "Si", "Si", "Si", "Si", "Si", "C", "C", "C", "C", "C", "C", "C", "Si", "Si", "Si", "Si", "Si", "Si", "Si", "C", "C", "C", "C", "C", "C", "C", "Si", "Si", "Si", "Si", "Si", "Si", "Si", "C", "C", "C", "C", "C", "C", "C", "Si", "Si", "Si", "Si", "Si", "Si", "Si", "C", "C", "C", "C", "C", "C", "C", "Si", "Si", "Si", "Si", "Si", "Si", "Si", "C", "C", "C", "C", "C", "C", "C", "Si", "Si", "Si", "Si", "Si", "Si", "Si", "Ag", "Ag", "Ag", "Ag", "Ag", "Ag", "Ag", "Ag", "Ag", "Ag", "Ag", "Ag", "Ag", "Ag", "Ag", "Ag", "Ag", "Ag", "Ag", "Ag", "Ag", "Ag", "Ag", "Ag", "Ag", "Ag", "Ag", "Ag"], "cartesian_positions_angstrom": [[-5.676, 3.123, -13.851], [-2.935, 4.296, -13.907], [-3.758, -1.889, -13.942], [-0.981, -0.724, -13.835], [-6.571, -3.162, -13.885], [-3.227, 1.237, -13.855], [-6.14, -0.007, -13.536], [-7.186, 2.899, -11.506], [-2.035, 3.005, -11.669], [-3.13, -0.58, -11.579], [-4.58, 1.939, -11.54], [-2.399, 5.746, -11.524], [-5.21, -2.378, -11.632], [-4.576, 4.464, -10.12], [-2.805, 1.546, -9.722], [-0.321, 1.836, -9.709], [-1.425, -0.476, -9.723], [-1.263, 4.468, -9.687], [-6.192, 1.344, -9.724], [-4.94, -0.771, -9.718], [-1.516, -0.87, -7.879], [-3.074, 1.755, -7.866], [-6.166, -3.536, -7.851], [-1.542, 4.428, -7.837], [-6.159, 1.755, -7.886], [-4.621, -0.898, -7.867], [-4.612, 4.434, -7.875], [-3.114, 3.557, -7.279], [-3.069, -1.811, -7.303], [-6.126, 3.564, -7.306], [-4.614, 0.881, -7.235], [-1.544, 6.211, -7.225], [-6.152, -1.779, -7.196], [-1.537, 0.89, -7.188], [-1.539, 0.888, -5.322], [-3.074, 3.544, -5.361], [-6.148, -1.777, -5.325], [-1.542, 6.213, -5.342], [-3.073, -1.769, -5.374], [-4.615, 0.889, -5.348], [-6.159, 3.544, -5.375], [-6.142, -3.559, -4.718], [-1.545, 4.433, -4.721], [-4.604, -0.889, -4.723], [-6.155, 1.781, -4.727], [-1.545, -0.894, -4.72], [-3.078, 1.782, -4.719], [-4.616, 4.438, -4.745], [-6.152, -3.552, -2.836], [-1.538, 4.44, -2.836], [-4.614, -0.888, -2.836], [-6.152, 1.776, -2.836], [-1.538, -0.888, -2.836], [-3.076, 1.776, -2.836], [-4.614, 4.44, -2.836], [-4.614, -2.664, -2.205], [-6.152, 0.0, -2.205], [-3.076, 0.0, -2.205], [-4.614, 2.664, -2.205], [0.0, 0.0, -2.205], [-1.538, 2.664, -2.205], [-3.076, 5.327, -2.205], [-4.614, -2.664, -0.312], [-6.152, 0.0, -0.312], [-3.076, 0.0, -0.312], [-4.614, 2.664, -0.312], [0.0, 0.0, -0.312], [-1.538, 2.664, -0.312], [-3.076, 5.327, -0.312], [-6.152, -3.552, 0.312], [-1.538, 4.44, 0.312], [-4.614, -0.888, 0.312], [-6.152, 1.776, 0.312], [-1.538, -0.888, 0.312], [-3.076, 1.776, 0.312], [-4.614, 4.44, 0.312], [-6.152, -3.552, 2.199], [-1.538, 4.44, 2.199], [-4.614, -0.888, 2.199], [-6.152, 1.776, 2.199], [-1.538, -0.888, 2.199], [-3.076, 1.776, 2.199], [-4.614, 4.44, 2.199], [-1.538, 0.888, 2.83], [-3.076, 3.552, 2.83], [-6.152, -1.776, 2.83], [-1.538, 6.215, 2.83], [-3.076, -1.776, 2.83], [-4.614, 0.888, 2.83], [-6.152, 3.552, 2.83], [-1.537, 0.886, 4.725], [-3.075, 3.55, 4.725], [-6.15, -1.778, 4.725], [-1.536, 6.214, 4.726], [-3.075, -1.778, 4.728], [-4.614, 0.886, 4.726], [-6.15, 3.548, 4.726], [-6.15, -3.555, 5.35], [-1.535, 4.438, 5.351], [-4.614, -0.89, 5.354], [-6.151, 1.774, 5.357], [-1.536, -0.89, 5.353], [-3.076, 1.774, 5.35], [-4.612, 4.436, 5.353], [-6.149, -3.556, 7.24], [-3.076, 1.773, 7.239], [-1.535, 4.439, 7.24], [-4.614, -0.89, 7.248], [-4.612, 4.435, 7.245], [-1.536, -0.89, 7.245], [-6.151, 1.774, 7.256], [-1.536, 2.661, 7.864], [-3.074, -0.002, 7.874], [-3.075, 5.325, 7.874], [-4.612, -2.668, 7.875], [-6.151, -0.003, 7.884], [-7.692, 2.662, 7.882], [-4.61, 2.661, 7.882], [-1.54, 2.663, 9.752], [-3.076, -0.001, 9.774], [-3.077, 5.325, 9.77], [-4.616, -2.666, 9.775], [-0.008, 0.004, 9.797], [-6.156, -0.002, 9.802], [-4.61, 2.661, 9.795], [-3.063, 1.776, 10.416], [-6.164, -3.538, 10.416], [-1.549, 4.426, 10.413], [-4.617, 4.454, 10.445], [-1.555, -0.903, 10.441], [-4.599, -0.897, 10.433], [-6.155, 1.782, 10.452], [-3.03, -1.797, 12.665], [-5.04, 3.166, 12.711], [-5.445, 0.08, 12.721], [-1.718, 7.338, 12.711], [-2.597, 1.298, 12.827], [-2.165, 4.275, 12.825], [-5.947, -2.926, 12.834], [-1.99, -0.398, 15.001], [-3.984, 4.547, 15.007], [-4.792, -1.535, 15.032], [-4.419, 1.53, 15.032], [-7.208, 0.374, 15.025], [-6.835, 3.378, 15.04], [-1.562, 2.687, 15.12], [-0.942, 0.99, 17.253], [-4.17, -3.228, 17.249], [-6.536, -1.228, 17.283], [-2.855, 5.923, 17.215], [-3.714, -0.116, 17.266], [-6.158, 1.759, 17.286], [-3.352, 2.912, 17.288], [-5.947, -2.963, 19.443], [-3.084, -1.83, 19.444], [-5.436, 0.15, 19.577], [-1.8, 7.358, 19.442], [-2.7, 1.327, 19.553], [-5.087, 3.113, 19.586], [-2.192, 4.312, 19.476]]}}], "notes_on_the_results": {"notes": ["the chemical potentials given are in the middle of the range that the two crystals allow; the search could add or remove atoms at those, as if from a reservoir, and the interface energy includes what that gained; had the two crystals been their only source, with pure elements left over, the same cells would give about 2.5 J/m², or less if those elements reacted in turn"]}, "run_times": ["structure search with the learned potential PET-MAD, 3 runs (75 to 170 atoms): 349 to 1,070 s each on 16 vCPUs (AMD EPYC, Intel Xeon).", "r²SCAN relaxation in our DFT code, 2 runs (75 to 160 atoms): 137 to 254 s each on 16 vCPUs (Intel Xeon).", "r²SCAN single point in our DFT code (75 atoms): 116 s on 16 vCPUs (AMD EPYC).", "r²SCAN single point in our DFT code (160 atoms): 220 s on 16 vCPUs (AMD EPYC)."]}